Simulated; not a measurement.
{"title": "The resistivity that dilute Pt adds to Al", "method": "Plane-wave PAW DFT in our DFT code, at 570 eV with a Fermi–Dirac smearing of 0.1 eV. In a small cell of 64 sites, r²SCAN relaxed each defect from one or more shaken starts with no symmetry, and the lowest end was searched for lower electronic and magnetic states in each functional but LAK, which is run without spin, and only where r²SCAN finds no moment. A moment that gains under 0.01 eV is dropped. That form, and up to two within 0.2 eV of it, were then relaxed with their symmetry held in a large cell of 216 sites at the crystal's own lattice, which chose between them. The resistivity is that of a lone defect in the infinite metal, to all orders in the large cell's self-consistent potential (on 4×4×4 k-points), and is averaged over its equivalent sites and orientations. One at.% is one defect for each 100 of the crystal's atoms. PBEsol, RPBE and LAK take the same structure, scaled to their own volume of the crystal. It's the cold, dilute limit, with no phonons, clusters or Kondo effect, and with no spin–orbit coupling unless that is named.", "our tests": "In our r²SCAN tests on about ten symmetric defects in six good metals, a denser mesh or a smearing of 0.04 eV changed the resistivity by at most 2%, and a cell of half the size by at most 4% (or 5% for one very weak scatterer). On 28 impurities' places, about twice as many fresh starts of the same kinds found nothing lower by more than about 0.01 eV, but other kinds of start often did. The functionals' spread is no bound on the error. Where H, B, C, N, O, F, P, S, Cl or Ar stands for a host atom, it was also searched from farther off that site. That found a lower form or pair at about one site in five, as their records say. Other guests had that search only in a few roomy hosts. About 600 of the searched sites also had a wider search in VASP, which led to a still lower form or pair at about 4% of them, so some of the rest probably have one too.", "lab check": "This method passed its lab check on elemental metals. The main method differed from the measured residual resistivities of 67 solutes and vacancies, in 12 elemental metals, by 30% on average, where our limit for passing is 35%. The 6 vacancies were off by a factor of 1.6 on average (5 too high), and the 12 solutes in cobalt by a factor of 1.6 on average (11 too low). The worst was a magnetic solute, too low by a factor of 4.9 in r²SCAN, but within a quarter in three other functionals. The main method differed from 6 less certain values, among them Ru's only two, by a factor of 2.3 on average. We found no measurement for Rh, Ir or a compound.", "host": {"formula": "Al", "structure": "fcc", "space group": "Fm-3m (225)", "a, b and c in r²SCAN, Å": [3.995, 3.995, 3.995]}, "defects": [{"defect": "Pt on the Al site", "the added resistivity in the dilute limit, in µΩ·cm per at.%, as a mean over directions": {"r²SCAN": 3.2, "PBEsol": 2.91, "RPBE": 2.77, "LAK": 3.29}, "the methods' range, as % of their mean": 17, "that resistivity from the small cell, in r²SCAN": {"relaxed": 3.19, "with the host's atoms left on their sites": 3.19, "relaxed, with spin–orbit coupling": 3.26}, "the relaxed defect, in r²SCAN": {"nearest atoms' distances from it, Å (and those of their sites in the perfect crystal)": ["12 Al at 2.79 (2.83)"], "largest move of a host atom, Å": 0.03, "swelling of the crystal at a fixed number of sites, Å³, from the stress": -5.0}, "search": {"starts": 1}}], "series": ["The resistivity of Pt in place of an atom in conductors for wiring", "The resistivity of foreign atoms on the Al site of Al"], "structures, in r²SCAN": {"crystal": {"primitive vectors, Å": [[0.0, 1.9977, 1.9977], [1.9977, 0.0, 1.9977], [1.9977, 1.9977, 0.0]], "atoms, Å": ["Al 0 0 0"], "supercell, in primitive vectors": [[6, 0, 0], [0, 6, 0], [0, 0, 6]]}, "Pt on the Al site": {"place in the crystal, Å": [0.0, 0.0, 0.0], "nearest atoms, from there": ["Pt 0 0 0", "Al 1.975 1.975 0", "Al -1.975 -1.975 0", "Al 1.975 0 1.975", "Al 0 -1.975 1.975", "Al -1.975 0 -1.975", "Al 0 1.975 -1.975", "Al 0 1.975 1.975", "Al -1.975 0 1.975", "Al -1.975 1.975 0", "Al 0 -1.975 -1.975", "Al 1.975 0 -1.975", "Al 1.975 -1.975 0", "Al 0 0 4.014", "Al 0 4.014 0", "Al -4.014 0 0", "Al 4.014 0 0", "Al 0 -4.014 0", "Al 0 0 -4.014"]}}, "run_times": ["r²SCAN relaxation of the perfect crystal in our DFT code (1 atoms): 3 s on 8 vCPUs (AMD EPYC).", "r²SCAN relaxations from several starts, without symmetry, in our DFT code (64 atoms): 211 s on 16 vCPUs (AMD EPYC 9755).", "r²SCAN search for lower electronic states in our DFT code (64 atoms): 184 s on 16 vCPUs (Intel Xeon).", "PBEsol stresses of the perfect crystal, for its volume, in our DFT code (1 atoms): 5 s on 8 vCPUs (AMD EPYC).", "PBEsol search for lower electronic states in our DFT code (64 atoms): 58 s on 16 vCPUs (Intel Xeon).", "RPBE stresses of the perfect crystal, for its volume, in our DFT code (1 atoms): 6 s on 8 vCPUs (AMD EPYC).", "RPBE search for lower electronic states in our DFT code (64 atoms): 53 s on 16 vCPUs (Intel Xeon 6975P-C).", "r²SCAN relaxation in our DFT code (216 atoms): 43 s on 16 vCPUs (AMD EPYC).", "r²SCAN residual resistivity in our DFT code, 3 runs (64 to 216 atoms): 26 to 201 s each on 16 vCPUs (AMD EPYC, AMD EPYC 9755).", "PBEsol residual resistivity in our DFT code (216 atoms): 226 s on 16 vCPUs (AMD EPYC 9755).", "RPBE residual resistivity in our DFT code (216 atoms): 286 s on 16 vCPUs (Intel Xeon).", "LAK stresses of the perfect crystal, for its volume, in our DFT code (1 atoms): 6 s on 8 vCPUs (AMD EPYC).", "LAK residual resistivity in our DFT code (216 atoms): 345 s on 16 vCPUs (AMD EPYC 9755).", "r²SCAN+SOC residual resistivity in our DFT code (64 atoms): 266 s on 16 vCPUs (AMD EPYC 9755).", "r²SCAN single point on the perfect supercell in our DFT code, 2 runs (64 to 216 atoms): 6 to 13 s each on 16 vCPUs (AMD EPYC).", "PBEsol single point on the perfect supercell in our DFT code (216 atoms): 13 s on 16 vCPUs (AMD EPYC).", "RPBE single point on the perfect supercell in our DFT code (216 atoms): 14 s on 16 vCPUs (AMD EPYC).", "r²SCAN stresses of the perfect crystal, for its volume, in our DFT code (1 atoms): 4 s on 8 vCPUs (AMD EPYC)."]}